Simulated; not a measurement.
{"formula": "Cs2ZnGe3Se8", "space_group": "P2_12_12_1", "property": "an insulator's band gap by Slater's half-occupation idea, a semilocal stand-in for GW", "method": {"name": "the DFT-1/2 method, starting from the crystal as relaxed in r²SCAN+rVV10", "program": "VASP 6.6.1; Quantum ESPRESSO 7.5 for the free atoms' tabulated potentials", "run_in": "PBEsol-1/2", "in_general": "Ferreira, Marques and Teles's method (2008) adds to PBEsol the change in an atom's potential on losing half an electron, cut off to give the widest gap. It is self-consistent, without spin–orbit coupling. Against Tran and Blaha's measured gaps (2017), ours average 0.3 eV too wide for 32 semiconductors (at worst 1.0), and too narrow for five wide-gap oxides (0.5), seven wide-gap halides (1.0), and copper(I) oxide and halides (0.9). Quantum ESPRESSO's atomic code gives that change in the potential, and VASP the levels. Our own scripts trim the change, add it to the PAW data, choose the shells and radii, and find the band edges.", "caveats": ["Its base functional and its rule for d shells were kept here partly because the alternatives overshot measured gaps further, and this crystal may have been among those compared."]}, "caution": "Some of these results are doubtful; see the notes after them.", "structure": {"cell": {"a": 7.578, "b": 12.493, "c": 17.674}, "sites": [["Cs", "4a", 0.2462, 0.1837, 0.3488], ["Cs", "4a", 0.2475, 0.1213, 0.9472], ["Zn", "4a", 0.0094, 0.9985, 0.6522], ["Ge", "4a", 0.009, 0.5196, 0.3474], ["Ge", "4a", 0.2368, 0.5519, 0.6782], ["Ge", "4a", 0.2373, 0.5622, 0.017], ["Se", "4a", 0.0037, 0.8947, 0.0478], ["Se", "4a", 0.0062, 0.902, 0.2612], ["Se", "4a", 0.0157, 0.115, 0.7647], ["Se", "4a", 0.0201, 0.1176, 0.5406], ["Se", "4a", 0.2374, 0.3662, 0.6422], ["Se", "4a", 0.2406, 0.1282, 0.1505], ["Se", "4a", 0.2402, 0.374, 0.8444], ["Se", "4a", 0.2401, 0.3766, 0.0521]], "relaxed_in": "r²SCAN+rVV10", "starting_structure": "a measured one from the Crystallography Open Database"}, "values": {"band_gap_in_PBEsol-1/2_in_eV": 2.02, "excess_of_the_least_direct_gap_over_the_band_gap_in_PBEsol-1/2_in_eV": 0}, "notes_on_the_results": {"notes": ["Band gap in PBEsol-1/2, by VASP, on the structure that r²SCAN+rVV10 gave: 2.02 eV, direct, at a point near k = (0, 0.22, 0). Here k is in the reciprocal axes of the conventional cell.", "In plain PBEsol, the valence top's projection on the atoms' orbitals is 93% Se p. Half an electron was taken from Se 4p.", "The radius was scanned on a coarser k-mesh, where plain PBEsol gives a gap of 1.34 eV. With Se 4p's potential cut off at 1.66, 1.94 and 2.27 Å, the gap is 1.95, 2.02 and 1.87 eV, so 1.88 Å was taken, at the peak of a curve through those.", "With the correction, the projection is 90% Se p at the valence top, and 50% Se p and 37% Ge s at the conduction bottom. Both edges have much Se p in them. The correction lowers all of a shell's orbitals alike, so the method is unreliable for such a gap.", "Band gap in r²SCAN+rVV10 itself, by our DFT code in the ground state: 1.71 eV, direct, at a point near k = (0, 0.17, 0)."], "on_the_method": {"caveats": ["With the correction, the projection is 90% Se p at the valence top, and 50% Se p and 37% Ge s at the conduction bottom. Both edges have much Se p in them. The correction lowers all of a shell's orbitals alike, so the method is unreliable for such a gap."]}}, "run_times": {"this_calculation": ["VASP, PBEsol-1/2 ground state and band-edge search, with the coarser runs that choose the correction (56 atoms, 8 k-points): 48 min on 60 vCPUs (Intel Xeon)."]}}